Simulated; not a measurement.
{"film": "amorphous In–Ga oxide (In:Ga = 1:1)", "defect": "an oxygen vacancy", "method": "Plane-wave PAW DFT in VASP 6.6.1, with the potentials In_d, Ga_d_GW, Zn, O and H, at 450 eV, in a periodic amorphous cell of about 72 metal atoms, made self-consistent at the one k-point (¼, ¼, ¼). Each run begins with a rough one in PBEsol, which in a charged cell gives a BRMIX warning, as it starts from neutral atoms. Every run is a single point at a structure that r²SCAN relaxed in our DFT code, in a cell that a learned potential had quenched. A defect's structure is a minimum from a search about one site. It needn't be the lowest there, nor its charge the stable one. The cell has one defect for about 100 O, and a uniform background cancels any charge. Its O are matched to the perfect film's by the least movement, which also names any vacant site, and a distance from the defect is from the nearest of that site and its H. r²SCAN and LAK are meta-GGAs, and HSE06 is a screened hybrid. A quadrupole coupling, as NMR sees it, is C_Q = eQV_zz/h, where V_zz is the largest principal value in size of the electric field gradient at the nucleus, with the atoms at rest and no spin. η is that tensor's asymmetry, from 0 to 1, and near 1 the sign of C_Q means little. Q is 2.85783 for ²H, −25.58 for ¹⁷O, 772 for ¹¹⁵In, 107 for ⁷¹Ga and 122 for ⁶⁷Zn, in mb (Pyykkö, Mol. Phys. 116, 1328, 2018), the last good to 8%. The cores are frozen, so their polarisation is left out. The atoms described are any H, any hydroxyl's O, the nearest metal to any H on metal and, where electrons are trapped, the nearby metal or pair of metals whose spheres gain most s electrons in r²SCAN. Beside an H, those must also match the metals that hold the electrons in our DFT code. If that leaves no O or no metal, the most changed one is added, which is that within 4 Å whose 1s level the defect moves most, up or down. In, Ga and Zn count as bonded to O within 2.65, 2.35 and 2.5 Å, and to H within 2.45, 2.2 and 2.25, and H to O within 1.3.", "film's_making": "The film is modelled by 8 cubic, periodic and stoichiometric cells of 180 atoms, with no surface and no hydrogen of their own. A learned potential cooled each from a melt, at 10 K/ps from 1,900 to 700 K, at no pressure. r²SCAN relaxed the cells to zero pressure, though a cube keeps a shear stress of about 1 GPa, and aged them: it put a vacancy (neutral, and +2) or a proton at each O, or a hydride beside each metal atom, relaxed, undid that and relaxed again, and kept any form that was over 0.04 eV lower with no O–O or metal–metal bond. A wider search can still find lower ones. A sputtered or ALD film isn't made so, and its structure may differ.", "known_errors": "Against PySCF's r²SCAN with all electrons in 11 small molecules, the gradients at In, Ga and Zn were on average 10 to 12% too small with the usual potentials, and 2 to 4% with semicore ones, which free the next s and p shells. With either they were about 4% too small at O, and 3% too large at H. In four cells of amorphous InGaZnO₄, semicore potentials raised In's by 10%, Ga's by 9% and Zn's by 4%. No value here is corrected for that. In five defects' cells with the usual potentials, a cutoff of 600 eV or four k-points moved an element's in r²SCAN by under 1% on average. No larger cell was tried, and no second code has repeated a film.", "lab_check": "Against seven measured couplings of Zn, Ga and O in crystalline oxides and hydroxides, r²SCAN's median miss was 20%, which misses our bar of 15%, LAK's 20% and HSE06's 18%. r²SCAN's were 20 to 26% too small at three Ga, 43% at the one Zn, and up to 17% too large at three O. With semicore potentials, which we tried afterwards, its median miss was 18%. We found none at In or H, or in a film.", "series": "Quadrupole couplings: oxygen vacancies in amorphous In–Ga oxide (In:Ga = 1:1)", "cell": {"name": "cell 2, site 105", "atoms_with_no_defect": "In36 Ga36 O108", "side_Å": 13.21, "film's_density_g/cm³": 6.02}, "charge": "0", "metals_about_the_vacant_site_in_the_perfect_film": "InGa2", "atoms_within_4_Å_of_the_defect_or_described_below,_by_their_numbers_in_this_cell,_xyz_in_Å": "the vacant site: 0.00 0.00 0.00; Ga 52: -0.19 -1.18 -1.07; In 4: 1.62 -1.28 0.73; O 140: -2.01 -1.00 -1.37; O 101: 0.11 2.07 -2.03; Ga 65: -1.03 2.78 -0.81; O 161: 0.31 -1.02 -2.90; O 177: -0.46 3.04 0.90; O 150: 0.12 -3.12 -0.77; O 112: 0.46 -2.55 2.04; O 114: 2.52 2.12 1.14; O 152: -2.71 2.08 -0.74; O 78: 2.77 -0.34 2.19; O 72: 3.26 -1.02 -1.14; Ga 71: 0.99 2.97 2.01; O 166: -2.67 0.84 2.54; In 23: -3.57 0.29 -1.20", "about_this_form": ["The perfect film here is a lower form of the cell, to which the search for this defect led."], "nuclei": [{"nucleus": "¹⁷O of atom 101", "is": "the most changed O within 4 Å", "neighbours_(and_how_many_O_each_metal_has)": "Ga at 1.81 Å (4 O), In at 2.06 Å (6 O), In at 2.30 Å (6 O)", "from_the_defect_Å": 2.9, "in_the_perfect_film": "Ga at 1.84 Å (4 O), In at 2.03 Å (5 O), In at 2.21 Å (6 O)", "moved_from_there_Å": 0.11, "in_the_perfect_film_in_r²SCAN": {"C_Q_MHz": 5.89, "η": 0.31}, "C_Q_MHz": {"r²SCAN": 5.74, "LAK": 5.3, "HSE06": 6.02}, "η": {"r²SCAN": 0.6, "LAK": 0.63, "HSE06": 0.58}}, {"nucleus": "¹¹⁵In of atom 4", "is": "a metal with a share of the trapped electrons", "neighbours": "O at 2.08, 2.14, 2.17 and 2.50 Å; nearest metal Ga at 2.55 Å", "from_the_defect_Å": 2.19, "in_the_perfect_film": "O at 2.10, 2.14, 2.15, 2.23, 2.24 and 2.33 Å; nearest metal Ga at 2.94 Å", "moved_from_there_Å": 0.09, "s_electrons_gained_in_r²SCAN": 0.16, "in_the_perfect_film_in_r²SCAN": {"C_Q_MHz": -50, "η": 0.7}, "C_Q_MHz": {"r²SCAN": -346, "LAK": -350, "HSE06": -370}, "η": {"r²SCAN": 0.11, "LAK": 0.12, "HSE06": 0.11}}, {"nucleus": "⁷¹Ga of atom 52", "is": "a metal with a share of the trapped electrons", "neighbours": "O at 1.86, 1.90 and 1.99 Å; nearest metal In at 2.55 Å", "from_the_defect_Å": 1.61, "in_the_perfect_film": "O at 1.82, 1.85, 1.86 and 1.87 Å; nearest metal In at 2.94 Å", "moved_from_there_Å": 0.41, "s_electrons_gained_in_r²SCAN": 0.1, "in_the_perfect_film_in_r²SCAN": {"C_Q_MHz": 15.2, "η": 0.37}, "C_Q_MHz": {"r²SCAN": -23.9, "LAK": -25.1, "HSE06": -25.1}, "η": {"r²SCAN": 0.56, "LAK": 0.53, "HSE06": 0.54}}], "other_atoms_within_4_Å": {"columns": "the atom (and its neighbours), its distance from the defect in Å, C_Q in MHz in the perfect film in r²SCAN, the same here in r²SCAN, LAK and HSE06, and η here in r²SCAN", "rows": ["O 140 (In2Ga) 2.63 -3.78 4.59 4.26 4.81 0.98", "Ga 65 (4 O) 3.08 -11.9 27.4 27.5 28.4 0.30", "O 161 (In2Ga2) 3.09 2.95 2.62 2.52 2.69 0.59", "O 177 (InGa2) 3.20 5.77 -5.45 -5.12 -5.62 0.86", "O 150 (InGa2, was In2Ga2) 3.22 3.02 4.37 4.09 4.58 0.68", "O 112 (In2Ga) 3.30 5.06 4.81 4.47 5.07 0.45", "O 114 (InGa2) 3.48 -3.20 -3.29 -3.16 3.43 0.99", "O 152 (In2Ga) 3.50 6.02 5.29 4.84 5.54 0.55", "O 78 (InGa2) 3.54 5.52 5.41 5.01 5.65 0.17", "O 72 (In3Ga, was In3) 3.60 3.66 -4.12 -4.03 -4.32 0.45", "Ga 71 (4 O) 3.72 -24.0 -22.4 -22.7 -23.3 0.57", "O 166 (In2Ga) 3.77 4.82 4.82 4.39 5.06 0.77", "In 23 (4 O) 3.78 -191 -160 -158 -169 0.80"]}, "run_times": ["r²SCAN ground state, with core levels and field gradients, in VASP, 2 runs (179 to 180 atoms): 965 to 1,030 s each on 16 vCPUs (AMD EPYC).", "LAK ground state, with core levels and field gradients, in VASP (179 atoms): 1,027 s on 16 vCPUs (AMD EPYC).", "HSE06 ground state, with core levels and field gradients, in VASP (179 atoms): 2,637 s on 16 vCPUs (AMD EPYC)."]}